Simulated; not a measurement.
{"formula": "MgNiO2", "space_group": "I4_1/amd", "property": "altermagnetism and spin splitting", "method": {"name": "r²SCAN+U (U = 2.4 eV on Ni)", "program": "dft", "known_error": "Its classing of a given order agreed with a second analysis for all 137 antiferromagnets in our tests, so it is as sure as the calculated order and structure."}, "notes": ["In the calculated order, spins are opposed in half of the Ni–Ni pairs at 2.96 Å and in all at 4.19 Å. The real crystal's pattern can be another.", "The remaining notes are on the crystal's structure and ground state.", "In our tests on oxides of divalent Mn or Ni, the gap in r²SCAN with a U was mostly too narrow, by up to 1.8 eV.", "r²SCAN+U can choose the wrong magnetic order, or give one to a crystal that really has none."], "structure": {"origin_choice": 2, "cell": {"a": 4.191, "c": 8.371}, "sites": [["Mg", "4a", 0, 0.75, 0.125], ["Ni", "4b", 0, 0.25, 0.375], ["O", "8e", 0, 0.25, 0.1244]], "relaxed_in": "r²SCAN+U (U = 2.4 eV on Ni)", "starting_structure": "a calculated one from the Alexandria database"}, "values": {"is_altermagnet": false, "largest_spin_moment_within_a_sphere_μB": 1.66}, "ground_state": {"method": "r²SCAN+U", "program": "dft", "energy_above_hull_meV_per_atom": 0, "magnetic_order": "antiferromagnetic"}, "notes_on_the_results": {"notes": ["It isn't an altermagnet, since a translation takes one spin's atoms to the other's, which makes the two spins' bands the same at every k-point. None of the orders that were searched is one."]}}